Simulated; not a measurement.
{"formula": "Hf4PtN2", "space_group": "Cmcm", "property": "relaxed structure and formation energy", "method": {"name": "r²SCAN", "program": "dft", "known_error": "On compounds other than oxides and halides in our tests, it missed measured formation enthalpies by 0.06 eV per atom and volumes by 1.6% on average. Its competing phases and elements may have used any of our builds. Put on one zero, their energies agreed within 0.13 meV per atom in nine of ten, but about one magnetic run in fifty ended in another state."}, "notes": ["A learned potential took the relaxation's first steps, and DFT finished it. No distortion of lower symmetry was looked for, except any that an order of spins or orbitals brings, so the crystal may be unstable against one.", "The values with spin–orbit coupling rest on a further run, with no atom moved. All the others leave it out.", "The hull is built from a list of measured and predicted phases of these elements, in the same method. Most of those were relaxed by a learned potential and then loosely by DFT, which in a few left the potential's cell as it was.", "In our tests the cohesive energies of 22 transition metals missed by 0.4 eV per atom on average, and a compound carries its elements' errors in proportion.", "The states at the Fermi level are averaged over about 0.1 eV.", "A label such as Hf1 counts that element's sites, in the structure's order.", "The formation energy is relative to hcp Hf, fcc Pt and N₂ molecules.", "Our list of phases has no other structure of this formula, so none was compared."], "structure": {"cell": {"a": 3.307, "b": 11.055, "c": 11.623}, "sites": [["Hf", "4a", 0, 0, 0], ["Hf", "4c", 0, 0.4215, 0.25], ["Hf", "8f", 0, 0.2649, 0.6076], ["Pt", "4c", 0, 0.1106, 0.25], ["N", "8f", 0, 0.3666, 0.0594]], "relaxed_in": "r²SCAN", "before_relaxation": {"source": "a calculated one from the Alexandria database", "space_group": "Cmcm", "cell": {"a": 3.316, "b": 11.065, "c": 11.692}, "sites": [["Hf", "4a", 0, 0, 0], ["Hf", "4c", 0, 0.4207, 0.25], ["Hf", "8f", 0, 0.2649, 0.6067], ["Pt", "4c", 0, 0.1107, 0.25], ["N", "8f", 0, 0.3665, 0.0602]]}}, "values": {"formation_energy_eV_per_atom": -1.49, "energy_above_hull_meV_per_atom": 34, "cohesive_energy_eV_per_atom": 7.31, "band_gap_eV": 0.0, "states_at_fermi_level_per_eV_per_atom": 0.43, "unenhanced_sommerfeld_coefficient_mJ_per_K2_per_mol_of_atoms": 1.0, "density_g_per_cm3": 14.65, "volume_Å3_per_atom": 15.17, "magnetic_order": "none", "formation_energy_with_spin_orbit_eV_per_atom": -1.489, "band_gap_with_spin_orbit_eV": 0.0, "states_at_fermi_level_with_spin_orbit_per_eV_per_atom": 0.43, "dimensions_of_bonding": 3, "is_polar": false, "nearest_neighbours_Å": {"Hf–N": 2.24, "Hf–Pt": 2.67}, "neighbours": {"Hf1": "4 N at 2.32 Å, 2 Pt at 3.15 Å and 12 Hf at 3.18 to 3.45 Å", "Hf2": "2 N at 2.30 Å (149° apart), 2 Pt at 2.67 Å and 10 Hf (4 at 3.12, 2 at 3.31 and 4 at 3.45 Å) [1 more Pt at 3.44 Å]", "Hf3": "3 N (1 at 2.24 and 2 at 2.27 Å), 2 Pt at 2.71 Å and 10 Hf at 3.02 to 3.32 Å", "Pt": "8 Hf (2 at 2.67, 4 at 2.71 and 2 at 3.15 Å)", "N": "6 Hf at 2.24 to 2.32 Å [NHf₆ octahedron, angles 84 to 97°]"}, "shortest_distances_of_other_pairs_Å": {"Pt–Pt": 3.31}, "lowest_mixture_of_other_formulas": [{"formula": "Hf3PtN", "space_group": "Cmcm", "share_of_atoms": 0.714, "formation_energy_eV_per_atom": -1.367, "structure_is_from": "Alexandria"}, {"formula": "HfN", "space_group": "P6_3/mmc", "share_of_atoms": 0.286, "formation_energy_eV_per_atom": -1.918, "structure_is_from": "OQMD"}], "energy_above_that_mixture_meV_per_atom": 34}, "notes_on_the_results": {"notes": ["Through its 4 N, Hf1 shares edges with 4 Hf, and corners with 12 Hf (Hf–N–Hf 93 to 177°). Through its 2 N, Hf2 shares corners with 10 Hf (Hf–N–Hf 86 to 165°). Through its 3 N, Hf3 shares edges with 3 Hf, and corners with 9 Hf (Hf–N–Hf 86 to 177°). That count leaves out Pt.", "The HfN in the mixture lies 39 meV per atom below a measured form, which is in space group Fm-3m (COD 1539063).", "No lower state came from starting with parallel spins."]}, "run_times": {"relaxation_and_ground_state": ["The learned potential PET-MAD, first guess at the structure, which DFT may not use (14 atoms): 15 s on 4 vCPUs (AMD EPYC).", "r²SCAN single point, 2 runs (14 atoms): 34 s (225 k-points, light settings) and 61 s (48 k-points, spin-polarised) on 4 vCPUs (Intel Xeon).", "r²SCAN single point, 3 runs (14 atoms): from 16 s to 21 s (both of those: 225 k-points, spin-polarised, light settings) on 16 vCPUs (Intel Xeon), summing to 56 s.", "r²SCAN relaxation (14 atoms, 192 k-points, 5 steps): 34 s on 16 vCPUs (Intel Xeon).", "r²SCAN single point with band energies (14 atoms, 240 k-points, bands at 206 k-points): 37 s on 16 vCPUs (Intel Xeon).", "r²SCAN single point with density of states (14 atoms, 96 k-points, 768-point k-mesh for the density of states): 13 s on 16 vCPUs (Intel Xeon).", "r²SCAN+SOC single point with density of states (14 atoms, 96 k-points, 768-point k-mesh for the density of states): 2.8 min on 16 vCPUs (Intel Xeon).", "Together these used 90 vCPU-minutes."]}}